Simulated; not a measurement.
{"formula": "LiBa4Pu3O12", "space_group": "C2/m", "property": "refractive index and optical absorption", "method": {"name": "r²SCAN by independent particles, moved to HSE06's gap, without excitons, local fields, phonons or spin–orbit coupling", "program": "dft", "known_error": "We have no test on magnets, and in our tests on 54 other crystals with direct gaps over 1.2 eV, it missed the refractive index measured below the gap by 3% on average."}, "notes": ["Spin–orbit coupling, which is left out, splits a partly filled f shell, and may change the gap and this spectrum markedly.", "The onsets share the error of HSE06's gap. We have no test on such magnets, and in our tests on four magnetic dioxides of actinides HSE06 missed the measured gap by 0.3 eV on average.", "The remaining notes are on the crystal's structure and ground state.", "A partly filled 5f shell has several states in r²SCAN, and a calculation can end in one that is up to 0.1 eV per atom above the lowest, with another gap and another ranking of the magnetic orders. An order of the 5f electrons can distort a crystal far more here than it really does: in our tests it strained a cubic one by 3.5%.", "r²SCAN puts the filled 5f levels of plutonium too high and the empty ones too low, so the real gap may be much wider than r²SCAN's, as it was by 1.5 to 2 eV in our tests of three dioxides.", "r²SCAN can choose the wrong magnetic order, or give one to a crystal that really has none."], "caution": "Some of these results are doubtful; see the notes after them.", "structure": {"cell": {"a": 8.616, "b": 12.264, "c": 7.468, "beta": 125.13}, "sites": [["Li", "2a", 0, 0, 0], ["Ba", "2c", 0, 0, 0.5], ["Ba", "2d", 0, 0.5, 0.5], ["Ba", "4e", 0.25, 0.25, 0], ["Pu", "2b", 0, 0.5, 0], ["Pu", "4f", 0.25, 0.25, 0.5], ["O", "4h", 0, 0.2203, 0.5], ["O", "4i", 0.2438, 0, 0.9487], ["O", "8j", 0.0876, 0.3733, 0.2461], ["O", "8j", 0.1597, 0.1357, 0.2681]], "relaxed_in": "r²SCAN", "starting_structure": "a calculated one from the Alexandria database"}, "values": {"refractive_index_at_long_wavelengths": 2.05, "electronic_permittivity": 4.21, "refractive_index_at_589_nm": 2.11, "refractive_index_at_589_nm_by_polarisation": {"nearly perpendicular to the ab plane": 2.08, "along b": 2.09, "at 6° from a": 2.17}, "birefringence_at_long_wavelengths": 0.053, "birefringence_at_589_nm": 0.091, "abbe_number": null, "onset_of_direct_absorption_at_1_per_μm_eV": 3.01, "onset_above_band_gap_eV": 0.42, "onset_of_direct_absorption_at_10_per_μm_eV": 3.26, "direct_absorption_at_589_nm_per_μm": 0, "efficiency_of_an_ideal_solar_cell_0.5_μm_thick_by_direct_absorption_percent": 4.4}, "ground_state": {"method": "r²SCAN", "program": "dft", "energy_above_hull_meV_per_atom": 0, "magnetic_order": "ferrimagnetic", "kind_of_order_is_decided_in_this_method": false}, "notes_on_the_results": {"notes": ["Every transition is moved up by 1.70 eV, which makes the least direct gap 2.69 eV, as in HSE06. The band gap in HSE06 is 2.58 eV, and without phonons nothing is absorbed between the two.", "The transition across r²SCAN's least direct gap, at Γ, is forbidden or nearly so: its Kane energy 2|p|²/m is under 0.01 eV. No transition at that point up to 3.0 eV higher has a mean Kane energy of 1 eV.", "Direct absorption that is under 1 per μm, but can still matter in a thick piece, begins at the least direct gap of 2.69 eV.", "Some polarisation reaches 1 per μm at 2.98 eV, and at 3.34 eV all of them do, a spread of 0.35 eV. The first polarisation lies at 21° from a and the last along b, 90° apart.", "Up to 10 eV, the mean ε₂, smoothed by 0.1 eV, has peaks of 0.97 at 3.3 eV, 2.1 at 5.4 eV, 5.6 at 7.5 eV and 4.5 at 9.6 eV.", "The mean index rises by 0.0584 from 656 to 486 nm, for an Abbe number of 19.1, which doesn't count, since the crystal absorbs at or near those wavelengths.", "Sunlight (AM1.5G) offers 5.3 mA/cm² above the band gap of 2.58 eV, of which a film 500 nm thick on a mirror, with no reflection at its front, absorbs 2.1 by direct transitions. With only the radiative loss of a perfect absorber with that gap, a film's efficiency would be 4.4%. That is as uncertain as the absorption near the edge.", "The shift exceeds the gap that it corrects, so the strength of the absorption near the edge is uncertain. Where that absorption is strong, the index is uncertain too, even at long wavelengths. In a magnet one shift for all transitions is crude, and those within an ion's own shell, which colour many such crystals, are missing. With Pu, spin–orbit coupling could lower the edge by anything from almost nothing to about 1.2 eV, and no value from this spectrum is corrected for that. If p, d or f levels of Pu form a band edge, spin–orbit coupling mixes them, which can brighten a weak or forbidden transition, though not one that parity forbids, and can shrink the spread between polarisations. r²SCAN misplaces the f levels of Pu, so the transitions from or to them are unreliable.", "The remaining notes are on the crystal's structure and ground state.", "The crystal's relaxation began in space group Im-3m with 20 atoms in the primitive cell, and didn't keep that symmetry.", "The ground state's moments on plutonium are the spins alone, without the orbital moments that spin–orbit coupling brings. The real moments on plutonium, and their order, may be quite different, or they may vanish.", "The magnetic order is undecided, since the lowest states are too close to rank with confidence.", "The gap depends on the order: in r²SCAN and on the same k-points, another state, with opposed spins and no net moment, has a gap that is 0.30 eV wider."]}, "run_times": {"this_property": ["HSE06 single point with band energies, 2 runs (20 atoms, 3×3×3 k-mesh, bands at 5 k-points, spin-polarised): 7.1 to 32 min each on 16 vCPUs (AMD EPYC).", "PBEsol+U single point, 2 runs (20 atoms, 8 k-points, spin-polarised): 14 to 24 s each on 4 vCPUs (AMD EPYC).", "PBEsol+U search for the lowest filling of the orbitals (20 atoms, 8 k-points, spin-polarised, light settings): 1.9 min on 4 vCPUs (AMD EPYC).", "r²SCAN single point with independent-particle optics, 2 runs (20 atoms, 108 k-points, spin-polarised): 1.8 min (1 k-point for the optics, 83 empty bands) and 15 min (123 empty bands, k·p interpolation between the k-points) on 16 vCPUs (AMD EPYC).", "Together these used 15 vCPU-hours."]}}